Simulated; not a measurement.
{"material": "CuZn(110) on B-ended TaB₂(0001) (aluminium diboride structure)", "family": "metal films on borides", "design": {"metal": "CuZn(110)", "substrate": "TaB2(0001):B"}, "interface": "CuZn(110) on B-ended TaB₂(0001) (aluminium diboride structure)", "metal_structure": "caesium chloride", "model": "A clean film on a clean face, at 0 K. It is strained to a common cell with at least six of its atoms to a layer, and never to a smaller one or a multiple of that, even where the two lattices match, so it usually meets the face at many different sites. The work of adhesion is the work to part them, or twice the metal's surface energy if that is less. The contact angle follows from it by the Young–Dupré equation.", "method": "r²SCAN+rVV10 with PAW at 450 eV, in the DFT code. The learned potential PET-MAD searched for the face's reconstruction and the film's placing, and DFT relaxed the lowest that it found, with the ceramic's lower half held and the film's outer layers rigid. There is no dipole correction. Each material's crystal and surface energy, and an insulator's band edges, were calculated once beforehand, and aren't among this design's timed runs.", "check_against_measurements": {"summary": "The work of adhesion was compared with published wetting, mostly read at second hand (Samsonov 1973, Passerone 2006 and 2007, and others). Nearly all is of liquid drops, whose works were divided by 0.78, the median ratio of the liquids' measured tensions to the calculated surface energies. On 18 pairs, changes were 1.21 J/m² off, against 1.36 for predicting none. All 18 were calculated to wet fully, though 13 were measured at over 90°, perhaps on oxidised faces. Each value is then twice the metal's surface energy, whatever the substrate. With one disputed pair, Cu on TiB₂, the method is no better than predicting no change. The height is unchecked. Those pairs are all on TiB₂, ZrB₂ and HfB₂, so the other borides are unchecked, as are films of Sb, Bi and compounds.", "properties": {"work of adhesion": {"bar": "missed, with an error in a change of 1.21 J/m² where at most 0.45 was allowed, and 55% of signs right where 80% were needed", "least_change_taken_as_resolved": "1.3 J/m²"}}}, "known_limit": "The work to part is the strained film's, while the metal's surface energy is the unstrained one. The contact angle, the cap on the work of adhesion and any interface energy therefore mix the two, and may be biased where the strain changes the film's area by over 5%, as it does in this cell. The size of that bias wasn't calculated.", "warnings": ["The film is perfectly ordered, and none of its elements is let gather at a face. Its contact angle is only formal."], "work_of_adhesion_J_per_m2": 2.58, "work_to_part_J_per_m2": 2.58, "work_to_part_before_sides_relax_J_per_m2": 2.87, "work_to_part_by_PET_MAD_J_per_m2": 1.97, "given_back_as_sides_relax_J_per_m2": {"film": 0.21, "ceramic": 0.08}, "contact_angle_degrees": 53, "metal_surface_energy_J_per_m2": 1.61, "ceramic_surface_energy_mean_of_both_faces_J_per_m2": 2.98, "first_layer_above_highest_ceramic_atom_angstrom": 1.92, "first_layer_to_nearest_ceramic_atom": {"Cu–B": {"least_angstrom": 2.09, "mean_angstrom": 2.17, "film_atoms": 8, "film_atoms_near_the_least": 8, "near_means_within_angstrom": 0.35}, "Cu–Ta": {"least_angstrom": 2.92, "mean_angstrom": 3.83, "film_atoms": 8, "film_atoms_near_the_least": 1, "near_means_within_angstrom": 0.35}, "Zn–B": {"least_angstrom": 2.18, "mean_angstrom": 2.26, "film_atoms": 8, "film_atoms_near_the_least": 8, "near_means_within_angstrom": 0.35}, "Zn–Ta": {"least_angstrom": 3.89, "mean_angstrom": 3.98, "film_atoms": 8, "film_atoms_near_the_least": 8, "near_means_within_angstrom": 0.35}}, "in_the_top_angstrom_of_a_cell_of_the_bare_face": "2 B", "area_angstrom2": 90.7, "film_principal_strains": [0.0062, -0.0564], "angle_as_laid_between_film_shortest_in_plane_bond_and_face_shortest_repeat_degrees": 7.6, "k_mesh": [3, 3, 1], "crystals": ["CuZn is indexed in Pm-3m, with a = 2.906 Å, as DFT relaxed it. It started from the Crystallography Open Database's entry 9008814, which PET-MAD relaxed first."], "structure_relaxed_by_PET_MAD": {"cell_angstrom": [[6.173, 5.346, 0.0], [-7.716, 8.018, 0.0], [0.0, 0.0, 27.482]], "elements": ["B", "B", "B", "B", "B", "B", "B", "B", "B", "B", "B", "B", "B", "B", "B", "B", "B", "B", "B", "B", "B", "B", "Ta", "Ta", "Ta", "Ta", "Ta", "Ta", "Ta", "Ta", "Ta", "Ta", "Ta", "B", "B", "B", "B", "B", "B", "B", "B", "B", "B", "B", "B", "B", "B", "B", "B", "B", "B", "B", "B", "B", "B", "Ta", "Ta", "Ta", "Ta", "Ta", "Ta", "Ta", "Ta", "Ta", "Ta", "Ta", "B", "B", "B", "B", "B", "B", "B", "B", "B", "B", "B", "B", "B", "B", "B", "B", "B", "B", "B", "B", "B", "B", "Ta", "Ta", "Ta", "Ta", "Ta", "Ta", "Ta", "Ta", "Ta", "Ta", "Ta", "Zn", "Zn", "Zn", "Zn", "Zn", "Zn", "Zn", "Zn", "Cu", "Cu", "Cu", "Cu", "Cu", "Cu", "Cu", "Cu", "Zn", "Zn", "Zn", "Zn", "Zn", "Zn", "Zn", "Zn", "Cu", "Cu", "Cu", "Cu", "Cu", "Cu", "Cu", "Cu", "Zn", "Zn", "Zn", "Zn", "Zn", "Zn", "Zn", "Zn", "Cu", "Cu", "Cu", "Cu", "Cu", "Cu", "Cu", "Cu", "Zn", "Zn", "Zn", "Zn", "Zn", "Zn", "Zn", "Zn", "Cu", "Cu", "Cu", "Cu", "Cu", "Cu", "Cu", "Cu"], "positions_angstrom": [[-4.619, 6.232, 13.682], [-3.095, 8.907, 13.584], [-3.077, 3.576, 13.741], [-1.56, 6.215, 13.637], [0.004, 8.909, 13.712], [4.641, 6.248, 13.637], [0.001, 3.564, 13.71], [1.508, 6.235, 13.678], [-1.51, 11.595, 13.691], [-6.169, 8.911, 13.596], [3.098, 3.534, 13.642], [-3.091, 7.13, 13.676], [-1.546, 9.794, 13.724], [-1.545, 4.452, 13.592], [-0.029, 7.109, 13.692], [1.556, 9.798, 13.589], [-0.0, 1.78, 13.705], [1.535, 4.438, 13.635], [3.078, 7.151, 13.642], [-6.15, 7.147, 13.64], [-4.637, 9.784, 13.736], [4.67, 4.447, 13.679], [-4.632, 8.016, 11.979], [-3.08, 10.692, 11.995], [-3.085, 5.348, 11.979], [-1.546, 8.025, 11.995], [0.001, 10.684, 11.998], [-1.54, 2.671, 11.99], [-0.003, 5.35, 11.989], [1.536, 8.018, 11.995], [0.002, -0.005, 11.991], [1.539, 2.675, 11.99], [3.085, 5.346, 11.982], [-4.633, 6.236, 10.332], [-3.084, 8.912, 10.326], [-3.088, 3.563, 10.338], [-1.541, 6.239, 10.33], [-0.001, 8.911, 10.334], [4.628, 6.237, 10.328], [-0.001, 3.565, 10.334], [1.544, 6.237, 10.331], [-1.546, 11.582, 10.333], [-6.174, 8.91, 10.327], [3.086, 3.564, 10.331], [-3.084, 7.129, 10.331], [-1.543, 9.8, 10.335], [-1.543, 4.455, 10.326], [0.002, 7.129, 10.332], [1.54, 9.799, 10.326], [-0.0, 1.781, 10.334], [1.543, 4.455, 10.327], [3.086, 7.128, 10.33], [-6.176, 7.126, 10.33], [-4.628, 9.802, 10.338], [4.628, 4.455, 10.33], [-4.629, 8.018, 8.665], [-3.086, 10.691, 8.665], [-3.086, 5.346, 8.665], [-1.543, 8.018, 8.665], [0.0, 10.691, 8.665], [-1.543, 2.673, 8.665], [0.0, 5.346, 8.665], [1.543, 8.018, 8.665], [0.0, 0.0, 8.665], [1.543, 2.673, 8.665], [3.086, 5.346, 8.665], [-4.63, 6.236, 7.003], [-3.087, 8.909, 7.003], [-3.087, 3.563, 7.003], [-1.544, 6.236, 7.003], [-0.001, 8.909, 7.003], [4.628, 6.236, 7.003], [-0.001, 3.563, 7.003], [1.542, 6.236, 7.003], [-1.544, 11.582, 7.003], [-6.174, 8.909, 7.003], [3.085, 3.563, 7.003], [-3.086, 7.128, 7.002], [-1.542, 9.801, 7.002], [-1.542, 4.455, 7.002], [0.001, 7.128, 7.002], [1.544, 9.801, 7.002], [0.001, 1.782, 7.002], [1.544, 4.455, 7.002], [3.087, 7.128, 7.002], [-6.172, 7.128, 7.002], [-4.629, 9.801, 7.002], [4.63, 4.455, 7.002], [-4.63, 8.018, 5.5], [-3.086, 10.691, 5.5], [-3.086, 5.345, 5.5], [-1.543, 8.018, 5.5], [-0.0, 10.691, 5.5], [-1.543, 2.673, 5.5], [-0.0, 5.345, 5.5], [1.543, 8.018, 5.5], [6.172, 5.345, 5.5], [1.543, 2.673, 5.5], [3.086, 5.345, 5.5], [3.564, 7.599, 15.823], [6.889, 10.281, 15.788], [1.786, 9.663, 15.751], [4.772, 12.277, 15.732], [-0.082, 11.755, 15.732], [2.911, 14.373, 15.748], [-2.207, 13.749, 15.778], [1.121, 16.428, 15.821], [6.196, 8.006, 15.707], [3.098, 5.334, 14.996], [4.33, 9.886, 15.662], [0.995, 7.315, 15.629], [2.343, 12.021, 15.682], [-0.737, 9.341, 15.728], [0.357, 14.144, 15.656], [-2.476, 11.369, 15.641], [5.233, 9.018, 17.817], [2.177, 6.298, 17.714], [3.318, 10.995, 17.776], [0.229, 8.336, 17.816], [1.372, 13.04, 17.777], [-1.702, 10.347, 17.818], [-0.537, 15.012, 17.813], [-3.662, 12.391, 17.708], [4.668, 6.699, 17.892], [7.741, 9.31, 17.892], [2.709, 8.661, 17.855], [5.843, 11.341, 17.797], [0.797, 10.687, 17.797], [3.896, 13.344, 17.797], [-1.156, 12.689, 17.795], [1.992, 15.372, 17.851], [3.707, 7.682, 19.927], [6.793, 10.354, 19.927], [1.778, 9.686, 19.927], [4.864, 12.359, 19.927], [-0.151, 11.691, 19.927], [2.936, 14.364, 19.927], [-2.08, 13.695, 19.927], [1.007, 16.368, 19.927], [6.215, 8.016, 19.927], [3.128, 5.343, 19.927], [4.286, 10.02, 19.927], [1.2, 7.347, 19.927], [2.357, 12.025, 19.927], [-0.729, 9.352, 19.927], [0.428, 14.029, 19.927], [-2.658, 11.356, 19.927], [5.25, 9.018, 21.982], [2.164, 6.345, 21.982], [3.321, 11.022, 21.982], [0.235, 8.35, 21.982], [1.392, 13.027, 21.982], [-1.694, 10.354, 21.982], [-0.536, 15.032, 21.982], [-3.623, 12.359, 21.982], [4.672, 6.679, 21.982], [7.758, 9.352, 21.982], [2.743, 8.684, 21.982], [5.829, 11.357, 21.982], [0.814, 10.688, 21.982], [3.9, 13.361, 21.982], [-1.115, 12.693, 21.982], [1.971, 15.366, 21.982]]}, "structure_relaxed_by_DFT": {"cell_angstrom": [[6.173, 5.346, 0.0], [-7.716, 8.018, 0.0], [0.0, 0.0, 27.482]], "elements": ["B", "B", "B", "B", "B", "B", "B", "B", "B", "B", "B", "B", "B", "B", "B", "B", "B", "B", "B", "B", "B", "B", "Ta", "Ta", "Ta", "Ta", "Ta", "Ta", "Ta", "Ta", "Ta", "Ta", "Ta", "B", "B", "B", "B", "B", "B", "B", "B", "B", "B", "B", "B", "B", "B", "B", "B", "B", "B", "B", "B", "B", "B", "Ta", "Ta", "Ta", "Ta", "Ta", "Ta", "Ta", "Ta", "Ta", "Ta", "Ta", "B", "B", "B", "B", "B", "B", "B", "B", "B", "B", "B", "B", "B", "B", "B", "B", "B", "B", "B", "B", "B", "B", "Ta", "Ta", "Ta", "Ta", "Ta", "Ta", "Ta", "Ta", "Ta", "Ta", "Ta", "Zn", "Zn", "Zn", "Zn", "Zn", "Zn", "Zn", "Zn", "Cu", "Cu", "Cu", "Cu", "Cu", "Cu", "Cu", "Cu", "Zn", "Zn", "Zn", "Zn", "Zn", "Zn", "Zn", "Zn", "Cu", "Cu", "Cu", "Cu", "Cu", "Cu", "Cu", "Cu", "Zn", "Zn", "Zn", "Zn", "Zn", "Zn", "Zn", "Zn", "Cu", "Cu", "Cu", "Cu", "Cu", "Cu", "Cu", "Cu", "Zn", "Zn", "Zn", "Zn", "Zn", "Zn", "Zn", "Zn", "Cu", "Cu", "Cu", "Cu", "Cu", "Cu", "Cu", "Cu"], "positions_angstrom": [[-4.616, 6.238, 13.634], [-3.1, 8.904, 13.533], [-3.077, 3.584, 13.721], [-1.564, 6.221, 13.587], [-0.004, 8.92, 13.664], [4.651, 6.246, 13.595], [-0.009, 3.558, 13.699], [1.495, 6.256, 13.639], [-1.516, 11.582, 13.64], [-6.163, 8.902, 13.552], [3.085, 3.525, 13.596], [-3.1, 7.126, 13.632], [-1.541, 9.791, 13.677], [-1.552, 4.459, 13.551], [-0.029, 7.127, 13.649], [1.557, 9.804, 13.536], [0.009, 1.782, 13.689], [1.517, 4.441, 13.588], [3.086, 7.164, 13.595], [-6.152, 7.142, 13.587], [-4.639, 9.778, 13.721], [4.673, 4.434, 13.647], [-4.63, 8.015, 11.917], [-3.091, 10.683, 11.952], [-3.085, 5.345, 11.918], [-1.556, 8.026, 11.946], [0.012, 10.681, 11.945], [-1.541, 2.667, 11.949], [-0.011, 5.347, 11.952], [1.545, 8.026, 11.954], [0.01, -0.004, 11.954], [1.543, 2.676, 11.949], [3.085, 5.345, 11.963], [-4.633, 6.235, 10.311], [-3.083, 8.912, 10.299], [-3.085, 3.559, 10.323], [-1.535, 6.238, 10.311], [0.0, 8.91, 10.32], [4.627, 6.234, 10.314], [0.003, 3.564, 10.321], [1.55, 6.235, 10.321], [-1.55, 11.582, 10.317], [-6.176, 8.908, 10.304], [3.084, 3.566, 10.314], [-3.083, 7.128, 10.311], [-1.544, 9.798, 10.321], [-1.54, 4.454, 10.303], [0.007, 7.127, 10.318], [1.54, 9.796, 10.299], [-0.004, 1.78, 10.32], [1.545, 4.456, 10.313], [3.089, 7.124, 10.315], [-6.181, 7.125, 10.311], [-4.631, 9.803, 10.322], [4.623, 4.455, 10.321], [-4.629, 8.018, 8.665], [-3.086, 10.691, 8.665], [-3.086, 5.346, 8.665], [-1.543, 8.018, 8.665], [0.0, 10.691, 8.665], [-1.543, 2.673, 8.665], [0.0, 5.346, 8.665], [1.543, 8.018, 8.665], [0.0, 0.0, 8.665], [1.543, 2.673, 8.665], [3.086, 5.346, 8.665], [-4.63, 6.236, 7.003], [-3.087, 8.909, 7.003], [-3.087, 3.563, 7.003], [-1.544, 6.236, 7.003], [-0.001, 8.909, 7.003], [4.628, 6.236, 7.003], [-0.001, 3.563, 7.003], [1.542, 6.236, 7.003], [-1.544, 11.582, 7.003], [-6.174, 8.909, 7.003], [3.085, 3.563, 7.003], [-3.086, 7.128, 7.002], [-1.542, 9.801, 7.002], [-1.542, 4.455, 7.002], [0.001, 7.128, 7.002], [1.544, 9.801, 7.002], [0.001, 1.782, 7.002], [1.544, 4.455, 7.002], [3.087, 7.128, 7.002], [-6.172, 7.128, 7.002], [-4.629, 9.801, 7.002], [4.63, 4.455, 7.002], [-4.63, 8.018, 5.5], [-3.086, 10.691, 5.5], [-3.086, 5.345, 5.5], [-1.543, 8.018, 5.5], [-0.0, 10.691, 5.5], [-1.543, 2.673, 5.5], [-0.0, 5.345, 5.5], [1.543, 8.018, 5.5], [6.172, 5.345, 5.5], [1.543, 2.673, 5.5], [3.086, 5.345, 5.5], [3.514, 7.605, 15.8], [6.897, 10.229, 15.76], [1.784, 9.632, 15.7], [4.742, 12.258, 15.683], [-0.055, 11.764, 15.678], [2.866, 14.376, 15.697], [-2.281, 13.758, 15.754], [1.154, 16.425, 15.797], [6.173, 7.984, 15.711], [3.062, 5.347, 14.885], [4.347, 9.869, 15.626], [0.948, 7.263, 15.636], [2.344, 12.003, 15.648], [-0.753, 9.334, 15.685], [0.285, 14.164, 15.627], [-2.43, 11.372, 15.618], [5.224, 9.022, 17.798], [2.173, 6.296, 17.688], [3.317, 10.994, 17.722], [0.214, 8.34, 17.788], [1.37, 13.047, 17.714], [-1.695, 10.353, 17.792], [-0.536, 15.019, 17.802], [-3.653, 12.388, 17.686], [4.661, 6.707, 17.859], [7.747, 9.311, 17.861], [2.689, 8.665, 17.842], [5.837, 11.343, 17.731], [0.799, 10.69, 17.743], [3.889, 13.352, 17.739], [-1.148, 12.699, 17.72], [2.001, 15.373, 17.838], [3.704, 7.684, 19.888], [6.79, 10.356, 19.888], [1.775, 9.688, 19.888], [4.861, 12.361, 19.888], [-0.154, 11.693, 19.888], [2.932, 14.366, 19.888], [-2.083, 13.697, 19.888], [1.004, 16.37, 19.888], [6.212, 8.018, 19.888], [3.125, 5.345, 19.888], [4.283, 10.022, 19.888], [1.196, 7.35, 19.888], [2.354, 12.027, 19.888], [-0.732, 9.354, 19.888], [0.425, 14.031, 19.888], [-2.661, 11.359, 19.888], [5.247, 9.02, 21.943], [2.161, 6.347, 21.943], [3.318, 11.025, 21.943], [0.232, 8.352, 21.943], [1.389, 13.029, 21.943], [-1.697, 10.356, 21.943], [-0.54, 15.034, 21.943], [-3.626, 12.361, 21.943], [4.669, 6.681, 21.943], [7.755, 9.354, 21.943], [2.74, 8.686, 21.943], [5.826, 11.359, 21.943], [0.811, 10.69, 21.943], [3.897, 13.363, 21.943], [-1.118, 12.695, 21.943], [1.968, 15.368, 21.943]]}, "run_times": ["search of a film's placings with PET-MAD (163 atoms): 131 s on 16 vCPUs (AMD EPYC).", "r²SCAN+rVV10 relaxation of a slab, 5 runs (64 to 163 atoms): 101 to 734 s each on 16 vCPUs (Intel Xeon)."]}